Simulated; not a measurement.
{"formula": "SrPb", "space_group": "Cmcm", "property": "surface energy and work function", "of": {"face": "(0 0 1)", "termination": "SrPb, with SrPb at 2.33 Å beneath it as cut"}, "method": {"name": "r²SCAN on a slab", "program": "dft", "known_error": "In our r²SCAN tests, work functions were 0.2 eV too low on average and up to 0.7 (37 faces of 16 crystals), and five elements' mean surface energies within 21% of measurement; compounds' are untested."}, "notes": ["The surface stress is rough: in our test on one face of a metal, it went from 0.8 to 1.9 N/m with the mesh and the thickness.", "The cut breaks 12.8 Sr–Pb (3.51 Å), 3.2 Pb–Pb (3.12 Å) and 3.2 Sr–Sr (4.00 Å) bonds per nm², for the two new faces together.", "The slab is bare and stoichiometric. A learned potential (PET-OMat) chose its cut and starting positions, from which r²SCAN relaxed it. A reconstruction may have been missed, and no other thickness was tried.", "The values leave out spin–orbit coupling."], "caution": "The crystal's structure or ground state is in some doubt; see the notes after the results.", "values": {"surface_energy_J_per_m2": 0.54, "work_function_eV": 3.33, "tensile_surface_stress_averaged_over_directions_N_per_m": 1.4, "outer_atoms_move_out_from_slab_middle_A": {"Sr": 0.15, "Pb": 0.22}}, "structure": {"cell": {"a": 5.112, "b": 12.251, "c": 4.667}, "sites": [["Sr", "4c", 0, 0.1326, 0.25], ["Pb", "4c", 0, 0.4157, 0.25]], "relaxed_in": "r²SCAN", "starting_structure": "a measured one from the Crystallography Open Database", "slab": {"atoms": 12, "thickness_A": 14.0, "surface_cell": {"a": 5.11, "b": 6.64, "gamma": 67.4}}}, "ground_state": {"method": "r²SCAN", "program": "dft", "energy_above_hull_meV_per_atom": 0, "magnetic_order": "none"}, "notes_on_the_results": {"notes": ["Another cut of this face gives 0.63 J/m².", "The remaining notes are on the crystal's structure and ground state.", "Only estimates put some other structures of this formula higher, so one may still be lower. They rest partly on a stored DFT result in the DFT code's r²SCAN+rVV10, shifted by a fit to the scale of the DFT code's r²SCAN, and partly on a structure that a learned potential relaxed, and DFT didn't."]}, "run_times": {"this_property": ["The learned potential PET-OMat, first guess at the structure, which DFT may not use (4 atoms): 6 s on 4 vCPUs (AMD EPYC).", "The learned potential PET-OMat, screening and relaxations of candidate slabs, 3 runs (at most 112 atoms): from 15 s (1 face) to 48 s (13 faces) on 16 vCPUs, summing to 1.8 min.", "r²SCAN relaxation in a fixed cell, 4 runs (cell with vacuum): from 12 s (12 atoms, 64 k-points, 4 steps) to 75 s (24 atoms, 24 k-points, 6 steps) on 16 vCPUs (Intel Xeon), summing to 2.1 min.", "r²SCAN single point, 5 runs: from 24 s (12 atoms, 132 k-points, cell with vacuum) to 2.1 min (24 atoms, 54 k-points, cell with vacuum) on 16 vCPUs (Intel Xeon), summing to 3.8 min.", "r²SCAN single point, 3 runs (4 atoms): from 32 s (1,452 k-points) to 69 s (1,512 k-points) on 4 vCPUs, summing to 2.5 min.", "Together these used 2.2 vCPU-hours.", "These runs were for 4 cuts of its faces together."]}}